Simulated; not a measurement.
{"material": "Pb(111) on B-ended Mo₂B(001) (CuAl₂ structure)", "family": "metal films on borides", "design": {"metal": "Pb(111)", "substrate": "Mo2B(001):B"}, "interface": "Pb(111) on B-ended Mo₂B(001) (CuAl₂ structure)", "metal_structure": "fcc", "model": "A clean film on a clean face, at 0 K. It is strained to a common cell with at least six of its atoms to a layer, and never to a smaller one or a multiple of that, even where the two lattices match, so it usually meets the face at many different sites. The work of adhesion is the work to part them, or twice the metal's surface energy if that is less. The contact angle follows from it by the Young–Dupré equation.", "method": "r²SCAN+rVV10 with PAW at 450 eV, in the DFT code. The learned potential PET-MAD searched for the face's reconstruction and the film's placing, and DFT relaxed the lowest that it found, with the ceramic's lower half held and the film's outer layers rigid. There is no dipole correction. Each material's crystal and surface energy, and an insulator's band edges, were calculated once beforehand, and aren't among this design's timed runs.", "check_against_measurements": {"summary": "The work of adhesion was compared with published wetting, mostly read at second hand (Samsonov 1973, Passerone 2006 and 2007, and others). Nearly all is of liquid drops, whose works were divided by 0.78, the median ratio of the liquids' measured tensions to the calculated surface energies. On 18 pairs, changes were 1.21 J/m² off, against 1.36 for predicting none. All 18 were calculated to wet fully, though 13 were measured at over 90°, perhaps on oxidised faces. Each value is then twice the metal's surface energy, whatever the substrate. With one disputed pair, Cu on TiB₂, the method is no better than predicting no change. The height is unchecked. Those pairs are all on TiB₂, ZrB₂ and HfB₂, so the other borides are unchecked, as are films of Sb, Bi and compounds.", "properties": {"work of adhesion": {"bar": "missed, with an error in a change of 1.21 J/m² where at most 0.45 was allowed, and 55% of signs right where 80% were needed", "least_change_taken_as_resolved": "1.3 J/m²"}}}, "warnings": ["This face's ending names its highest atoms, or an ionic crystal's highest cation, which needn't make up its whole outer plane.", "To fit the cell, the film is strained by over 7% in one direction, far more than a thick film would hold. The work to part is that strained film's, while the metal's surface energy, which sets the contact angle and caps the work of adhesion, is the unstrained one."], "work_of_adhesion_J_per_m2": 0.93, "work_to_part_J_per_m2": 1.47, "work_to_part_before_sides_relax_J_per_m2": 1.76, "work_to_part_by_PET_MAD_J_per_m2": 1.28, "given_back_as_sides_relax_J_per_m2": {"film": 0.26, "ceramic": 0.03}, "contact_angle_degrees": 0, "metal_surface_energy_J_per_m2": 0.47, "ceramic_surface_energy_mean_of_both_faces_J_per_m2": 3.36, "first_layer_above_highest_ceramic_atom_angstrom": 2.08, "first_layer_to_nearest_ceramic_atom": {"Pb–Mo": {"least_angstrom": 2.88, "mean_angstrom": 3.05, "film_atoms": 6, "film_atoms_near_the_least": 4, "near_means_within_angstrom": 0.35}, "Pb–B": {"least_angstrom": 2.57, "mean_angstrom": 2.71, "film_atoms": 6, "film_atoms_near_the_least": 6, "near_means_within_angstrom": 0.35}}, "in_the_top_angstrom_of_a_cell_of_the_bare_face": "2 B and 4 Mo", "area_angstrom2": 61.2, "film_principal_strains": [0.0525, -0.0885], "angle_as_laid_between_film_shortest_in_plane_bond_and_face_shortest_repeat_degrees": 0.0, "k_mesh": [5, 3, 1], "crystals": ["Mo₂B is indexed in I4/mcm, with a = 5.530 Å, c = 4.740 Å, as DFT relaxed it. It started from the Crystallography Open Database's entry 1511240, which PET-MAD relaxed first."], "structure_relaxed_by_PET_MAD": {"cell_angstrom": [[5.53, 0.0, 0.0], [0.0, 11.06, 0.0], [0.0, 0.0, 29.853]], "elements": ["Mo", "Mo", "Mo", "Mo", "Mo", "Mo", "Mo", "Mo", "B", "B", "B", "B", "Mo", "Mo", "Mo", "Mo", "Mo", "Mo", "Mo", "Mo", "B", "B", "B", "B", "Mo", "Mo", "Mo", "Mo", "Mo", "Mo", "Mo", "Mo", "B", "B", "B", "B", "Mo", "Mo", "Mo", "Mo", "Mo", "Mo", "Mo", "Mo", "B", "B", "B", "B", "Pb", "Pb", "Pb", "Pb", "Pb", "Pb", "Pb", "Pb", "Pb", "Pb", "Pb", "Pb", "Pb", "Pb", "Pb", "Pb", "Pb", "Pb", "Pb", "Pb", "Pb", "Pb", "Pb", "Pb"], "positions_angstrom": [[3.636, 0.998, 5.507], [3.636, 6.528, 5.507], [0.992, 1.898, 5.504], [0.992, 7.428, 5.504], [1.894, 4.54, 5.502], [1.894, 10.07, 5.502], [4.539, 3.633, 5.5], [4.539, 9.163, 5.5], [2.765, 2.768, 6.698], [2.765, 8.298, 6.698], [5.53, 11.059, 6.406], [5.53, 5.529, 6.406], [0.936, 3.733, 7.783], [0.936, 9.263, 7.783], [3.732, 4.594, 7.783], [3.732, 10.124, 7.783], [4.595, 1.799, 7.784], [4.595, 7.329, 7.784], [1.799, 0.935, 7.784], [1.799, 6.465, 7.784], [2.765, 2.765, 8.983], [2.765, 8.295, 8.983], [0.0, 0.0, 8.982], [0.0, 5.53, 8.982], [3.713, 0.946, 10.217], [3.685, 6.462, 10.158], [0.953, 1.826, 10.219], [0.925, 7.369, 10.159], [1.824, 4.577, 10.192], [1.832, 10.128, 10.199], [4.593, 3.693, 10.197], [4.585, 9.244, 10.189], [0.008, 0.003, 11.417], [0.001, 5.512, 11.366], [2.776, 2.761, 11.428], [2.767, 8.312, 11.373], [0.951, 3.713, 12.586], [0.934, 9.208, 12.524], [3.702, 4.615, 12.529], [3.719, 10.11, 12.588], [4.624, 1.831, 12.585], [4.583, 7.349, 12.478], [1.86, 0.93, 12.581], [1.819, 6.472, 12.476], [2.799, 2.777, 13.269], [2.76, 8.251, 13.264], [0.033, -0.015, 13.267], [-0.005, 5.572, 13.261], [7.465, 5.768, 15.298], [4.629, 3.958, 15.284], [7.387, 9.871, 15.271], [4.699, 8.045, 15.299], [7.261, 13.315, 15.572], [4.494, 11.562, 15.57], [5.24, 5.994, 18.34], [8.004, 4.175, 18.566], [5.236, 9.628, 18.6], [8.005, 7.83, 18.193], [5.235, 13.375, 18.632], [7.999, 11.488, 18.63], [7.456, 5.993, 21.492], [4.691, 4.149, 21.492], [7.456, 9.68, 21.492], [4.691, 7.836, 21.492], [7.456, 13.366, 21.492], [4.691, 11.523, 21.492], [9.3, 5.993, 24.353], [6.535, 4.15, 24.353], [9.3, 9.68, 24.353], [6.535, 7.836, 24.353], [9.3, 13.366, 24.353], [6.535, 11.523, 24.353]]}, "structure_relaxed_by_DFT": {"cell_angstrom": [[5.53, 0.0, 0.0], [0.0, 11.06, 0.0], [0.0, 0.0, 29.853]], "elements": ["Mo", "Mo", "Mo", "Mo", "Mo", "Mo", "Mo", "Mo", "B", "B", "B", "B", "Mo", "Mo", "Mo", "Mo", "Mo", "Mo", "Mo", "Mo", "B", "B", "B", "B", "Mo", "Mo", "Mo", "Mo", "Mo", "Mo", "Mo", "Mo", "B", "B", "B", "B", "Mo", "Mo", "Mo", "Mo", "Mo", "Mo", "Mo", "Mo", "B", "B", "B", "B", "Pb", "Pb", "Pb", "Pb", "Pb", "Pb", "Pb", "Pb", "Pb", "Pb", "Pb", "Pb", "Pb", "Pb", "Pb", "Pb", "Pb", "Pb", "Pb", "Pb", "Pb", "Pb", "Pb", "Pb"], "positions_angstrom": [[3.636, 0.998, 5.507], [3.636, 6.528, 5.507], [0.992, 1.898, 5.504], [0.992, 7.428, 5.504], [1.894, 4.54, 5.502], [1.894, 10.07, 5.502], [4.539, 3.633, 5.5], [4.539, 9.163, 5.5], [2.765, 2.768, 6.698], [2.765, 8.298, 6.698], [5.53, 11.059, 6.406], [5.53, 5.529, 6.406], [0.936, 3.733, 7.783], [0.936, 9.263, 7.783], [3.732, 4.594, 7.783], [3.732, 10.124, 7.783], [4.595, 1.799, 7.784], [4.595, 7.329, 7.784], [1.799, 0.935, 7.784], [1.799, 6.465, 7.784], [2.765, 2.765, 8.983], [2.765, 8.295, 8.983], [0.0, 0.0, 8.982], [0.0, 5.53, 8.982], [3.713, 0.95, 10.189], [3.694, 6.468, 10.154], [0.951, 1.818, 10.187], [0.933, 7.363, 10.151], [1.821, 4.574, 10.176], [1.827, 10.124, 10.176], [4.588, 3.701, 10.176], [4.583, 9.25, 10.178], [0.001, -0.0, 11.368], [0.001, 5.517, 11.331], [2.771, 2.769, 11.377], [2.766, 8.31, 11.343], [0.949, 3.706, 12.553], [0.943, 9.216, 12.522], [3.708, 4.606, 12.527], [3.714, 10.114, 12.56], [4.616, 1.835, 12.55], [4.594, 7.356, 12.476], [1.854, 0.938, 12.54], [1.833, 6.472, 12.478], [2.789, 2.773, 13.271], [2.77, 8.255, 13.284], [0.026, -0.004, 13.254], [0.007, 5.568, 13.269], [7.498, 5.736, 15.262], [4.647, 3.963, 15.307], [7.393, 9.925, 15.252], [4.761, 8.044, 15.263], [7.266, 13.304, 15.558], [4.503, 11.602, 15.542], [5.263, 6.056, 18.585], [8.025, 4.252, 18.542], [5.269, 9.561, 18.668], [8.045, 7.886, 17.82], [5.278, 13.397, 18.638], [8.051, 11.47, 18.652], [7.406, 5.982, 21.45], [4.641, 4.139, 21.45], [7.406, 9.669, 21.45], [4.641, 7.826, 21.45], [7.406, 13.356, 21.45], [4.641, 11.512, 21.45], [9.249, 5.982, 24.31], [6.484, 4.139, 24.31], [9.249, 9.669, 24.31], [6.484, 7.826, 24.31], [9.249, 13.356, 24.31], [6.484, 11.512, 24.31]]}, "work_of_adhesion_is_capped": "The calculated work to part is larger than the metal's own work of cohesion, so the work of adhesion is the latter. The work to part is the interface's, and a margin of under about 0.1 J/m² doesn't settle which would break first.", "run_times": ["search of a film's placings with PET-MAD (72 atoms): 54 s on 16 vCPUs (AMD EPYC).", "r²SCAN+rVV10 relaxation of a slab, 5 runs (24 to 72 atoms): 75 to 353 s each on 16 vCPUs (AMD EPYC, Intel Xeon)."]}